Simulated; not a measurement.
{"formula": "NaBaCuO2", "space_group": "P2/c", "property": "effective masses", "method": {"name": "r²SCAN without spin–orbit coupling or phonons, as the bare bands' conductivity masses, averaged over each edge's carriers at 300 K", "program": "The DFT code and BoltzTraP2 26.3.1", "known_error": "We have no test on bands as narrow as its holes', whose masses depend strongly on the functional, and whose real carriers often hop as small polarons, while in our tests the electrons' masses of 12 semiconductors were 8% off HSE06's."}, "notes": ["A carrier's mass is the harmonic mean over directions.", "The distance to the next band is the least at one k-point, among the states within 0.1 eV of the edge.", "Coordinates of k are in the reciprocal axes of the conventional cell.", "The remaining notes are on the crystal's structure and ground state.", "r²SCAN binds monovalent Cu in oxides too weakly against divalent Cu and the metal, by about 0.1 eV for each Cu atom in our test against measurement. So it makes Cu₂O unstable against CuO and Cu, though the real one is stable.", "r²SCAN puts Cu's and Ag's filled d levels too high, so such a compound's gap is typically 0.8 to 1.5 eV too narrow, and can close."], "caution": "Some of these results are doubtful; see the notes after them.", "structure": {"cell": {"a": 5.955, "b": 4.301, "c": 6.703, "beta": 102.22}, "sites": [["Na", "2e", 0, 0.479, 0.25], ["Ba", "2f", 0.5, 0.7662, 0.25], ["Cu", "2a", 0, 0, 0], ["O", "4g", 0.2466, 0.258, 0.0433]], "relaxed_in": "r²SCAN", "starting_structure": "a calculated one from the Alexandria database"}, "values": {"electron_mass_mₑ": 0.58, "electron_masses_by_direction_mₑ": {"at 16° from [101]": 0.32, "along b": 0.87, "at 9° from [10−1]": 1.1}, "electron_density_of_states_mass_mₑ": 0.69, "effective_density_of_conduction_states_at_300_K_per_cm3": 1.4e+19, "conduction_bottom_at": "Γ", "distance_to_the_next_conduction_band_eV": 0.19, "hole_mass_mₑ": 3.9, "hole_masses_by_direction_mₑ": {"at 14° from [10−1]": 1.6, "at 7° from [101]": 16, "along b": 17}, "hole_density_of_states_mass_mₑ": 15, "effective_density_of_valence_states_at_300_K_per_cm3": 1.5e+21, "valence_top_at": "Γ", "distance_to_the_next_valence_band_eV": 0.0}, "ground_state": {"method": "r²SCAN", "program": "dft", "energy_above_hull_meV_per_atom": 35, "magnetic_order": "none"}, "notes_on_the_results": {"notes": ["HSE06 puts the valence top at zone-boundary point k = (0.5, 0, 0), so the holes' masses may differ from these."]}, "run_times": {"this_property": ["r²SCAN single point with band energies (10 atoms, 54 k-points, bands at 99 k-points): 24 s on 4 vCPUs (Intel Xeon).", "r²SCAN single point with band energies, 4 runs (10 atoms, 54 k-points): from 4 s (bands at 294 k-points) to 13 s (bands at 320 k-points) on 16 vCPUs, summing to 39 s.", "BoltzTraP2, band interpolation and Boltzmann transport (10 atoms, 7 bands, 618 irreducible k-points): 7 s on 4 vCPUs (AMD EPYC).", "Together these used 12 vCPU-minutes."]}}